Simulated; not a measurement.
{"formula": "Y2MnGa8", "space_group": "P4/mmm", "property": "Bader charges", "method": {"name": "r²SCAN, with Bader's analysis of the density", "program": "our DFT code", "known_error": "In our tests on over 100 crystals, our DFT code's and VASP's mean charges of an element differed by 0.01 e in the median, and by about 0.3 e at most, in perchlorates, where our DFT code's match a calculation with all the electrons."}, "notes": ["Sites are numbered by element in the order of the structure's list, and are given only where an element's atoms differ by 0.05 e or more.", "A Bader charge is not an oxidation state: in a salt it's usually smaller, and in an alloy it also counts how the atoms share the space.", "Our own script averages the atoms' charges, and gives any maximum of the density on a bond between two like atoms of a non-metal or metalloid to those atoms.", "Electrons between the atoms, as in an electride, count as an atom's unless the density has a maximum there.", "The remaining notes are on the crystal's structure and ground state.", "r²SCAN can give a metal moments that are too large, or that the real one lacks, and can choose the wrong order."], "structure": {"cell": {"a": 4.277, "c": 11.111}, "sites": [["Y", "2g", 0, 0, 0.3092], ["Mn", "1a", 0, 0, 0], ["Ga", "2e", 0, 0.5, 0.5], ["Ga", "2h", 0.5, 0.5, 0.3062], ["Ga", "4i", 0, 0.5, 0.1198]], "relaxed_in": "r²SCAN", "starting_structure": "a calculated one, made by putting other elements into a structure from the Materials Project or the Crystallography Open Database and relaxing it with the learned potential PET-OMat"}, "values": {"mean_charges_e": {"Y": 1.5, "Mn": 0.15, "Ga": -0.39}, "charges_of_unlike_sites_e": {"Ga1": -0.5, "Ga2": -0.5, "Ga3": -0.28}, "mean_basin_volumes_Å3": {"Y": 15.2, "Mn": 13.1, "Ga": 20.0}}, "ground_state": {"method": "r²SCAN", "program": "our DFT code", "energy_above_hull_meV_per_atom": 47, "magnetic_order": "antiferromagnetic"}, "run_times": {"this_property": ["Our DFT code, r²SCAN single point with Bader charges (22 atoms, 256 k-points, spin-polarised): 72 s on 16 vCPUs (AMD EPYC)."]}}